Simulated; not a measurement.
{"formula": "C16H19BrN2O2", "space_group": "P2_1", "property": "band gap", "method": {"name": "HSE06, without phonons or spin–orbit coupling, but for the values that name the coupling", "program": "dft", "known_error": "In our tests on crystals of molecules or rare-gas atoms, HSE06's gap was 2 to 4.6 eV narrower than our G₀W₀'s and 3.8 narrower than one measured band gap, though 0.3 above one edge of absorption."}, "notes": ["Coordinates of k are in the reciprocal axes of the conventional cell."], "structure": {"cell": {"a": 5.931, "b": 8.648, "c": 14.135, "beta": 99.05}, "sites": [["C", "2a", 0.0143, 0, 0.0405], ["C", "2a", -0.0125, 0.9111, 0.5047], ["C", "2a", 0.0359, 0.5624, 0.2939], ["C", "2a", 0.0133, 0.5894, 0.8805], ["C", "2a", 0.0015, 0.213, 0.7619], ["C", "2a", 0.1597, 0.4983, 0.0383], ["C", "2a", 0.2118, 0.6734, 0.878], ["C", "2a", 0.1962, 0.9474, 0.5784], ["C", "2a", 0.2394, 0.2714, 0.7487], ["C", "2a", 0.3024, 0.8, 0.6248], ["C", "2a", 0.36, 0.5834, 0.0386], ["C", "2a", 0.384, 0.6688, 0.9569], ["C", "2a", 0.3739, 0.0476, 0.5371], ["C", "2a", 0.421, 0.2548, 0.8373], ["C", "2a", 0.4303, 0.1827, 0.605], ["C", "2a", 0.4576, 0.0888, 0.8744], ["H", "2a", -0.0143, 0.1952, 0.8369], ["H", "2a", 0.0436, 0.8411, 0.4485], ["H", "2a", 0.092, 0.5168, 0.527], ["H", "2a", 0.1381, 0.3471, 0.4622], ["H", "2a", 0.1341, 0.7913, 0.2697], ["H", "2a", 0.1689, 0.9334, 0.0398], ["H", "2a", 0.1387, 0.4307, 0.1012], ["H", "2a", 0.1757, 0.7357, 0.6573], ["H", "2a", 0.2319, 0.7415, 0.8157], ["H", "2a", 0.2355, 0.3916, 0.7242], ["H", "2a", 0.3059, 0.0917, 0.4657], ["H", "2a", 0.2975, 0.0427, 0.8926], ["H", "2a", 0.3594, 0.7288, 0.5694], ["H", "2a", 0.3707, 0.33, 0.8927], ["H", "2a", 0.4498, 0.8275, 0.6786], ["H", "2a", 0.4183, 0.8002, 0.1797], ["H", "2a", 0.4724, 0.4825, 0.4692], ["H", "2a", 0.5394, 0.7341, 0.9544], ["H", "2a", 0.4913, 0.5157, 0.1817], ["O", "2a", 0.192, 0.4695, 0.2933], ["O", "2a", 0.4266, 0.7846, 0.3979], ["N", "2a", 0.135, 0.051, 0.6539], ["N", "2a", 0.2893, 0.1731, 0.6703], ["Br", "2a", 0.2237, 0.0991, 0.2268]], "relaxed_in": "r²SCAN+rVV10", "starting_structure": "a measured one from the Crystallography Open Database"}, "values": {"band_gap_eV": 4.19, "gap_type": "indirect", "valence_top_at": "zone-boundary point k = (0, 0, 0.5)", "conduction_bottom_at": "zone-boundary point k = (0.5, 0, −0.5)", "least_direct_gap_eV": 4.27, "least_direct_gap_at": "zone-boundary point k = (0.5, 0, 0)", "band_gap_with_spin_orbit_eV": 4.19}, "ground_state": {"method": "r²SCAN+rVV10", "program": "dft", "energy_above_hull_meV_per_atom": 199, "band_gap_eV": 3.22, "magnetic_order": "none"}, "notes_on_the_results": {"notes": ["Spin–orbit coupling doesn't change the gap in r²SCAN on this structure, and so is taken not to change HSE06's.", "The remaining notes are on the crystal's structure and ground state.", "Its volume ends 7% smaller than in the measured structure from which it began. The calculation leaves out thermal and zero-point expansion."]}, "run_times": {"this_property": ["HSE06 single point with band energies (80 atoms, 18 k-points, bands at 6 k-points): 69 s on 32 vCPUs (Intel Xeon).", "r²SCAN single point, 2 runs (80 atoms): 15 s (16 k-points) and 44 s (60 k-points) on 16 vCPUs (Intel Xeon).", "r²SCAN single point with band energies, 3 runs (80 atoms, 16 k-points): from 34 s (bands at 10 k-points) to 77 s (bands at 63 k-points) on 16 vCPUs (Intel Xeon), summing to 2.9 min.", "r²SCAN+SOC single point with band energies (80 atoms, 16 k-points, with a search for the band edges over many further k-points): 7.5 min on 16 vCPUs (Intel Xeon).", "Together these used 3.7 vCPU-hours.", "Of these, the runs added for a study of the band edges with spin–orbit coupling (methods run: r²SCAN, r²SCAN+SOC) used 3.1 vCPU-hours.", "A calculation may also rest on runs that weren't added for it."]}}